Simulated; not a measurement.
{"material": "amorphous Pb₂₉Zn₁₇La₁₀Te₄₄ oxide", "family": "optical oxide films and glasses", "design": {"base": "Te", "second": "Zn", "second_percent": 17, "third": "La", "third_percent": 10, "fourth": "Pb", "fourth_percent": 29}, "nominal_atomic_percent": {"La": 4.02, "O": 59.84, "Pb": 11.65, "Te": 17.67, "Zn": 6.83}, "method": "One cell of this glass, which learned potentials quenched from the melt and DFT then relaxed. One cell's values scatter about the glass's. Springs kept the hot anions from pairing. So fast a quench leaves more disorder than a real glass has, and the composition may really crystallise or unmix. VASP then calculated the cells in r²SCAN+rVV10 at one k-point, without spin. A cell counts as relaxed if no force is over 0.15 eV/Å. A learned potential proposes how the ions follow a strain or a field, and directions in which it slides are pinned. That can leave one cell's modulus a fifth too high. The moduli are Voigt's averages, an upper bound. Neighbours are counted within 1.32 times the cation's usual distance to its three nearest anions, and their means are over the cations. The mean bond length averages each kind of bond's median. The formation energy is from the elements' crystals and molecules, whose runs had their own cutoff and k-meshes, with no correction. The electrons' responses are plain r²SCAN's. The spectrum is of independent electrons on a finer mesh, with the empty bands raised by HSE06's shift. Tauc's line is fitted where α is 30,000 to 200,000 per cm, and no gap is given where it ends well below the cells' lowest transitions. The index is at 633 nm, from ε∞ in a finite field, with that spectrum's dispersion.", "check_against_measurements": {"summary": "Against measurements on dense films and bulk glasses of oxides and oxynitrides, this method's mean error, and its root-mean-square error in a change, were: density 1% low and 5% (45 cases); Young's modulus 18% low and 21% (29 cases); index 1% high and 3% (34 cases); dielectric constant κ 3% low and 37% (76 cases); Tauc gap 13% low and 23% (31 cases, and 1 with no value). Over amorphous materials of all sorts, they were 1% high and 2% for 50 bond lengths, and 1% high and 13% for 53 coordination numbers. No formation energy or thermal conductivity was compared.", "properties": {"density": {"bar": "met", "least_change_taken_as_resolved": "12%"}, "Young's modulus": {"bar": "missed, with an error in a change of 21% (23% among films), against a bar of 11% and 64% for predicting no change", "least_change_taken_as_resolved": "26%"}, "refractive index": {"bar": "missed, with an error in a change of 4.1% among films, against a bar of 3.5% and 19% for predicting no change", "least_change_taken_as_resolved": "7%"}, "dielectric constant κ": {"bar": "missed, with an error in a change of 37% (45% among films), against a bar of 15% and 90% for predicting no change", "least_change_taken_as_resolved": "57%"}, "Tauc gap": {"bar": "missed, with an error in a change of 23%, against a bar of 9% and 39% for predicting no change", "least_change_taken_as_resolved": "26%"}, "mean bond length": {"bar": "missed, with an error in a change of 2.7% among films, against a bar of 2% and 22% for predicting no change", "least_change_taken_as_resolved": "4%"}, "mean coordination number": {"bar": "missed, with an error in a change of 13% (15% among films), against a bar of 10% and 69% for predicting no change", "least_change_taken_as_resolved": "17%"}}}, "atoms_in_the_cell": {"La": 4, "O": 61, "Pb": 12, "Te": 18, "Zn": 7}, "density_g_per_cm3": 6.573, "youngs_modulus_gpa": 40.79, "mean_coordination": 4.512, "mean_bond_length_angstrom": 2.221, "formation_energy_ev_per_atom": -1.504, "bulk_modulus_gpa": 30.958, "shear_modulus_gpa": 15.929, "hse06_gap_between_levels_at_gamma_ev": 3.608, "failures": ["It gave no response to a field. The electrons didn't reach self-consistency."], "structure_from_the_learned_potential": {"cubic_cell_side_angstrom": 11.969, "positions_angstrom": {"La": [[0.198, 3.285, 7.271], [9.614, 6.475, 8.498], [5.732, 1.524, 10.988], [4.611, 0.995, 7.582]], "O": [[3.804, 1.086, 5.389], [2.531, 0.034, 1.018], [10.635, 10.014, 11.287], [3.108, 7.258, 1.369], [4.824, 8.908, 7.452], [2.863, 8.203, 5.744], [11.205, 4.604, 11.736], [8.93, 4.119, 1.102], [1.293, 2.567, 9.3], [7.319, 8.562, 2.88], [7.604, 1.765, 8.614], [7.97, 4.427, 8.275], [0.058, 11.484, 3.352], [6.43, 1.39, 3.886], [6.451, 11.808, 6.422], [2.779, 11.598, 7.865], [1.161, 9.371, 8.184], [1.369, 10.691, 5.759], [3.413, 0.967, 10.289], [3.21, 3.111, 7.171], [9.15, 6.796, 10.848], [11.24, 1.019, 1.085], [6.38, 3.881, 2.242], [5.198, 8.694, 10.215], [1.537, 5.498, 6.912], [3.334, 5.512, 4.623], [1.481, 5.344, 2.551], [8.807, 0.821, 5.189], [9.573, 9.875, 3.894], [2.714, 10.001, 3.5], [4.989, 3.176, 9.351], [7.953, 4.829, 4.415], [7.709, 11.883, 10.389], [10.233, 4.935, 6.368], [8.191, 11.057, 1.709], [11.144, 4.531, 9.104], [6.142, 2.871, 6.679], [5.206, 11.174, 9.2], [10.054, 1.275, 10.381], [4.784, 5.529, 7.622], [7.508, 1.965, 0.474], [1.181, 9.35, 1.13], [5.264, 6.665, 2.98], [11.766, 6.984, 9.723], [8.047, 6.673, 6.44], [0.491, 6.934, 0.29], [0.794, 11.962, 10.548], [10.626, 10.699, 6.421], [11.062, 2.178, 3.729], [4.206, 2.296, 0.838], [7.647, 8.99, 11.75], [5.344, 11.521, 0.188], [0.461, 1.29, 6.111], [10.035, 1.843, 7.673], [5.052, 9.159, 4.425], [10.46, 7.992, 6.38], [10.818, 5.032, 3.173], [7.172, 7.267, 8.94], [9.542, 9.061, 8.663], [0.915, 3.943, 4.729], [2.412, 1.906, 3.08]], "Pb": [[5.161, 7.01, 5.29], [2.818, 7.815, 8.025], [11.795, 9.383, 4.627], [7.291, 5.997, 2.446], [10.145, 6.289, 0.925], [0.603, 9.089, 10.723], [5.05, 8.867, 2.199], [3.709, 10.609, 10.946], [6.717, 7.062, 11.075], [4.909, 2.943, 4.757], [9.256, 3.471, 10.826], [3.789, 5.086, 2.125]], "Te": [[7.918, 2.811, 2.092], [3.476, 9.998, 5.244], [3.691, 4.276, 8.547], [3.787, 0.984, 2.092], [8.026, 2.957, 7.038], [1.335, 7.577, 1.867], [10.558, 0.602, 2.784], [1.732, 1.6, 10.872], [1.003, 11.18, 7.602], [9.289, 5.987, 5.113], [0.194, 3.801, 2.843], [0.381, 5.318, 10.378], [9.284, 9.392, 6.815], [1.537, 5.822, 5.055], [6.071, 9.5, 8.737], [8.869, 9.371, 2.2], [8.99, 0.437, 9.05], [7.223, 11.854, 4.716]], "Zn": [[10.99, 11.87, 11.486], [9.251, 8.857, 10.698], [7.146, 10.842, 0.025], [10.542, 0.755, 6.053], [1.507, 10.901, 2.206], [1.949, 1.254, 4.933], [6.659, 5.841, 7.773]]}}, "structure_relaxed_by_dft": {"cubic_cell_side_angstrom": 11.96, "positions_angstrom": {"La": [[0.196, 3.287, 7.234], [9.628, 6.46, 8.499], [5.715, 1.521, 10.975], [4.594, 0.981, 7.553]], "O": [[3.8, 1.06, 5.38], [2.533, 0.034, 1.018], [10.615, 9.992, 11.297], [3.117, 7.284, 1.354], [4.819, 8.915, 7.432], [2.853, 8.174, 5.727], [11.208, 4.595, 11.721], [8.925, 4.107, 1.123], [1.304, 2.562, 9.276], [7.317, 8.558, 2.885], [7.581, 1.774, 8.632], [7.984, 4.423, 8.27], [0.035, 11.486, 3.366], [6.448, 1.414, 3.894], [6.525, 11.879, 6.439], [2.733, 11.64, 7.878], [1.183, 9.382, 8.194], [1.352, 10.683, 5.776], [3.394, 0.97, 10.297], [3.221, 3.118, 7.119], [9.148, 6.767, 10.848], [11.26, 0.985, 1.087], [6.371, 3.895, 2.244], [5.164, 8.675, 10.172], [1.544, 5.472, 6.89], [3.353, 5.495, 4.632], [1.508, 5.355, 2.587], [8.843, 0.794, 5.097], [9.539, 9.874, 3.902], [2.677, 9.967, 3.507], [4.945, 3.163, 9.33], [7.95, 4.841, 4.407], [7.686, 11.875, 10.385], [10.228, 4.913, 6.351], [8.18, 11.036, 1.715], [11.162, 4.521, 9.095], [6.116, 2.919, 6.711], [5.188, 11.17, 9.176], [10.02, 1.273, 10.384], [4.788, 5.531, 7.613], [7.462, 1.992, 0.48], [1.174, 9.352, 1.14], [5.274, 6.667, 2.969], [11.772, 6.964, 9.725], [8.065, 6.659, 6.434], [0.513, 6.913, 0.309], [0.788, 11.957, 10.527], [10.604, 10.67, 6.425], [11.084, 2.19, 3.693], [4.204, 2.29, 0.846], [7.625, 8.97, 11.727], [5.33, 11.509, 0.189], [0.445, 1.281, 6.108], [9.989, 1.822, 7.677], [5.025, 9.168, 4.414], [10.446, 7.986, 6.378], [10.844, 5.011, 3.183], [7.197, 7.264, 8.928], [9.567, 9.04, 8.665], [0.945, 3.936, 4.712], [2.425, 1.891, 3.075]], "Pb": [[5.176, 7.003, 5.283], [2.813, 7.795, 8.027], [11.777, 9.375, 4.631], [7.306, 6.011, 2.436], [10.158, 6.268, 0.94], [0.596, 9.082, 10.718], [5.045, 8.866, 2.176], [3.675, 10.607, 10.941], [6.702, 7.047, 11.052], [4.881, 2.967, 4.774], [9.241, 3.49, 10.822], [3.812, 5.091, 2.107]], "Te": [[7.893, 2.812, 2.098], [3.453, 9.966, 5.236], [3.68, 4.272, 8.505], [3.791, 0.974, 2.085], [7.99, 2.948, 7.056], [1.352, 7.591, 1.866], [10.548, 0.62, 2.777], [1.71, 1.606, 10.849], [0.979, 11.177, 7.606], [9.295, 5.976, 5.107], [0.238, 3.799, 2.835], [0.395, 5.299, 10.37], [9.27, 9.37, 6.831], [1.557, 5.814, 5.037], [6.052, 9.501, 8.726], [8.864, 9.362, 2.212], [8.962, 0.441, 9.052], [7.226, 11.856, 4.705]], "Zn": [[10.967, 11.851, 11.476], [9.24, 8.834, 10.687], [7.141, 10.834, 0.025], [10.519, 0.729, 6.071], [1.482, 10.92, 2.208], [1.938, 1.239, 4.92], [6.663, 5.839, 7.762]]}}, "run_times": ["melt and quench on the learned potential PET-MAD-S 1.6 (with VASP's single points, to correct its pressure), 6 runs (100 to 102 atoms): 9,686 to 11,085 s each on 4 vCPUs (AMD EPYC).", "r²SCAN+rVV10 relaxation in VASP, 6 runs (100 to 102 atoms): 1,116 to 7,314 s each on 16 vCPUs (AMD EPYC, Intel Xeon).", "r²SCAN response to a field in VASP, with no result: 11,884 s on 16 vCPUs (AMD EPYC).", "r²SCAN+rVV10 elastic constants in VASP, 6 runs (100 to 102 atoms): 2,637 to 4,667 s each on 16 vCPUs (AMD EPYC, Intel Xeon).", "HSE06 levels in VASP, 4 runs (100 to 102 atoms): 367 to 659 s each on 16 vCPUs (AMD EPYC, Intel Xeon).", "r²SCAN optical spectrum in VASP, 4 runs (100 to 102 atoms): 1,505 to 1,988 s each on 16 vCPUs (AMD EPYC, Intel Xeon).", "r²SCAN response to a field in VASP, 3 runs (100 to 102 atoms): 2,892 to 5,524 s each on 16 vCPUs (AMD EPYC).", "r²SCAN response to a field in VASP (again, by damped steps, as the Born charges had missed their sum rule), 2 runs (100 to 102 atoms): 2,295 to 5,733 s each on 16 vCPUs (AMD EPYC, Intel Xeon).", "r²SCAN+rVV10 force constants in VASP, 3 runs (100 to 102 atoms): 1,653 to 2,044 s each on 16 vCPUs (AMD EPYC, Intel Xeon)."]}